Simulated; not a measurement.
{"formula": "MgTi2O5", "space_group": "Cmcm", "property": "point defect", "of": {"defect": "interstitial Mg"}, "method": {"name": "r²SCAN supercell at one k-point, searched from several starting structures in PBEsol, corrected for its size, and set against HSE06's band edges", "program": "VASP 6.6.1, with our DFT code for the band edges and the permittivity, and pydefect 0.10.1 for the correction", "known_error": "This sort of defect wasn't checked systematically, but donors' levels deeper than 0.1 eV were 0.4 eV from measured ones on average, and anion vacancies' 0.6 eV; formation energies were 0.5 eV off for Schottky and Frenkel pairs, nearly all in halides, and a like calculation of neutral oxygen vacancies was 0.8 eV off."}, "notes": ["Charges from +2 to 0 were calculated, in a supercell of 80 atoms whose images lie 9.7 Å apart. There, at one mean-value k-point, away from Γ, VASP relaxed five defect structures with PBEsol, and then, with r²SCAN, the best at each charge that the defect held. A relaxation stops, often at its first step in the second functional, once it is predicted to gain under 4 meV more in the first or 8 meV in the second, and that gain is counted. One that runs out of steps may have up to 50 meV left. The size correction (after Kumagai and Oba) uses a static permittivity of 19 to 27 by axis.", "Only its likeliest places were calculated, so a lower one may have been missed. Only the nearest neighbours are listed, so longer bonds may be left out. In such a compound of Ti, HSE06's gap may be too wide as well as too narrow, and the levels' depths err with it. The edges' error also passes into the formation energies of charged states, and of those with a shallow or localised carrier.", "The remaining notes are on the crystal's structure and ground state.", "In a wide-gap oxide of Ti, V, Nb, Ta, Mo or W, the gap in r²SCAN is typically 0 to 15% below the measured edge of absorption, by our tests."], "caution": "Some of these results are doubtful; see the notes after them.", "values": {"host_band_gap_eV": 4.48, "stable_charges": [2, 1, 0], "further_charges_may_be_stable": true, "transition_levels": [{"charges": "+2/+1", "above_valence_band_eV": 3.99, "below_conduction_band_eV": 0.49, "kind": "electron localised at the defect"}, {"charges": "+1/0", "above_valence_band_eV": null, "below_conduction_band_eV": null}], "formation_energy_with_fermi_level_at_valence_band_top_eV": {"+2": -6.17, "+1": -2.18, "0": null}, "formation_energy_with_fermi_level_in_mid_gap_eV": -1.69, "growth_for_these_energies": {"favours_the_defect": "most", "chemical_potentials_from_elements_at_0_K_eV": {"Mg": -2.36}, "in_equilibrium_with": ["solid MgTiO₃ from the Materials Project", "solid Mg₁₁Ti₂₅O₆₀ from the Materials Project"]}, "opposite_growth": {"chemical_potentials_from_elements_at_0_K_eV": {"Mg": -5.14}, "in_equilibrium_with": ["O₂ gas at 1000 K and 1 bar", "solid TiO₂ from the Materials Project"], "adds_to_formation_energy_eV": 2.78}, "unpaired_electrons": {"+2": 0, "+1": 1}, "capture_of_a_carrier": {"charge_before": 1, "captures": "hole", "zero_phonon_line_eV": 3.99, "relaxation_energy_eV": 0.6, "mean_phonon_energy_meV": 82, "huang_rhys_factor": 7.3, "classical_barrier_to_nonradiative_capture_eV": 4.81, "emission_peak_if_radiative_eV": 3.39, "emission_width_at_300_K_eV": 0.55}}, "structure": {"cell": {"a": 3.729, "b": 9.725, "c": 10.015}, "sites": [["Mg", "4c", 0, 0.196, 0.25], ["Ti", "8f", 0, 0.1328, 0.5672], ["O", "4c", 0, 0.7832, 0.25], ["O", "8f", 0, 0.0465, 0.113], ["O", "8f", 0, 0.3137, 0.0623]], "relaxed_in": "r²SCAN", "starting_structure": "a calculated one from the Materials Project"}, "ground_state": {"method": "r²SCAN", "program": "our DFT code", "energy_above_hull_meV_per_atom": 0, "magnetic_order": "none"}, "notes_on_the_results": {"notes": ["Aligned by the mean electrostatic potential, HSE06's valence-band top lies 0.66 eV below r²SCAN's, and its conduction-band bottom 0.58 eV above r²SCAN's, whose gap is 3.24 eV with the supercell's settings. Unless it is said below, a deep level stays put while those edges move, so its depth changes by that edge's shift.", "At the level (+2/+1) the electron is localised on a single Ti (one with 6 O neighbours). Its energy is taken from the orbital that it fills, in the distorted cell with that orbital empty, since r²SCAN would spread it out, and moves with the conduction-band bottom from r²SCAN to HSE06. The level (+1/0) isn't given: a further electron may well be held like the one before it, but this method can't show how deeply. It isn't known whether the defect can turn negative.", "At a charge of +2, it has 5 O at 2.08 to 2.27 Å. At a charge of +1 the defect has the localised electron. 63% of its orbital is on one Ti, with 11% on another Ti nearby. The first Ti's 6 bonds to O, of 1.80 to 2.15 Å, lengthen by between 0.01 and 0.06 Å.", "From its element at 0 K, whatever else that would form, it costs 2.36 eV less.", "At a charge of +1 the defect can capture a hole from the valence-band top, which frees 3.99 eV. The atoms then move, by 0.9 amu^½ Å in mass-weighted distance, and give 0.60 eV to phonons, so the emission peaks at 3.39 eV. Of that relaxation, 0.30 eV is the correction for the cell's size, mostly for the ions' polarisation beyond it. The motion and its forces are only those within the cell. By the forces that set off that motion, the phonons' mean energy is 82 meV, and so the Huang–Rhys factor is 7.3. That makes the band 0.52 eV wide at half its height in the cold, and 0.55 eV at 300 K. The two states' parabolas cross 4.8 eV up, which is the classical barrier to capture without light. Any error in HSE06's gap passes into these energies. Stiff modes rule the phonons' mean energy, so the Huang–Rhys factor is a lower bound. The hole is taken from its band's edge, though by this method it first traps itself in this crystal, by 0.59 eV, which would lower the zero-phonon line by as much. In our tests in GaN, this method's emission peaks were 0.15 to 0.9 eV too low.", "By this method an electron also traps itself in the perfect crystal, by 0.24 eV, so no more than the rest of its depth binds it to the defect.", "These numbers aren't settled, and are only for information. With the Fermi level at the valence-band top, the formation energy came out at 2.26 eV or less at a charge of 0. A bound isn't a run's energy, but that of the next charge with a weakly bound carrier added.", "O₂ is taken as no richer than at 1000 K and 1 bar, and all else is at 0 K. With the Fermi level less than 3.08 eV above the valence-band top its energy is below zero, so it would form until it had pushed the Fermi level back."]}, "run_times": {"this_property": ["Our DFT code, r²SCAN single point (16 atoms, 48 k-points): 5 s on 4 vCPUs (AMD EPYC).", "Our DFT code, HSE06 single point with band energies (16 atoms, 30 k-points, bands at 3 k-points): 40 s on 16 vCPUs (AMD EPYC).", "Our DFT code, r²SCAN single point with band energies (16 atoms, 108 k-points, bands at 4 k-points): 7 s on 4 vCPUs (AMD EPYC).", "Our DFT code, r²SCAN DFPT Γ-point phonons, permittivity and Born charges with their ground state (16 atoms, 48 k-points, further k-points of its own for the field's response): 28 s on 16 vCPUs (AMD EPYC).", "pydefect, finite-size charge corrections, 11 runs: 2 to 6 s each on 4 vCPUs (AMD EPYC), summing to 36 s.", "Its runs, timed or not, include those on the perfect crystal, and any on an element, but not those behind its hull of competing phases."]}}